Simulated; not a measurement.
{"formula": "La2NI2Br", "space_group": "C2/m", "property": "orbital make-up of the electronic states", "method": {"name": "r²SCAN+rVV10, with Löwdin's projections of the states", "program": "our DFT code", "known_error": "In our tests on 61 crystals, our DFT code and VASP agreed within 0.05 eV on a centre and 1 point on a share nine times in ten, but another choice of orbitals often changes a share by 10 to 60% of itself, and typically moves a centre by 0.1 eV, or by 0.3 for an early metal's d and 0.7 for a metal's p."}, "notes": ["Our DFT code projects the states on free atoms' orbitals, made orthogonal by Löwdin's method, and our own script averages over energy, so counts and shares are approximate.", "A shell's centre is the mean energy of the middle 80% of its filled states, over all its element's atoms, and its marks are the means around their 10% and 90% points. Its count includes its share of the bonds, so a formally empty shell has one too.", "What a shell has below the lowest energy that is counted, as in the 2s bands of N, O and F, is left out, so its count can be short.", "Energies are from the valence-band top, and states are counted down to −12 eV. A shell may have gaps between its marks, so its centre is a mean and needn't be a level. Weight in a distant band can pull a mark far out, and the centre too.", "The shares of the highest filled and the lowest empty state are means over any states that are degenerate with them. Those within 0.3 eV can differ, since a flatter band nearby can outweigh that state.", "The rest of the states lies in shells that aren't named, such as most elements' outer s, or in no orbital, as between the atoms. Most metals' empty p shells aren't projected on, so their neighbours' counts and shares take in part of that weight.", "The d shell of La is wide enough to take in part of the neighbours' states, so its weight in the filled states can be too high.", "The f shell of La is empty in the free atom, so its count is mixed in from other states, and its weight in the filled states depends much on the projection.", "r²SCAN puts the empty f levels of La too low, so their share of the lowest empty states can be too high.", "These states are calculated without spin–orbit coupling, which would split Br 4p and I 5p.", "The remaining notes are on the crystal's structure and ground state.", "The gap of a halide in r²SCAN+rVV10 is typically 25 to 35% too narrow, by our tests.", "With spin–orbit coupling a gap in r²SCAN+rVV10 is usually too narrow, so it needn't be nearer the real one than the gap without."], "structure": {"cell": {"a": 17.615, "b": 4.182, "c": 11.626, "beta": 118.55}, "sites": [["La", "4i", 0.0842, 0, 0.4546], ["La", "4i", 0.3702, 0, 0.2215], ["N", "4i", 0.0689, 0, 0.6474], ["I", "4i", 0.1576, 0, 0.021], ["I", "4i", 0.4433, 0, 0.7757], ["Br", "4i", 0.2784, 0, 0.3894]], "relaxed_in": "r²SCAN+rVV10", "starting_structure": "a calculated one from the Open Quantum Materials Database"}, "values": {"filled_shells": {"La 5d": {"electrons_per_atom": 1.7, "centre_eV": -2.09, "lower_mark_eV": -8.5, "upper_mark_eV": -0.5}, "La 4f": {"electrons_per_atom": 0.2, "centre_eV": -0.91, "lower_mark_eV": -4.4, "upper_mark_eV": -0.2}, "N 2p": {"electrons_per_atom": 3.9, "centre_eV": -0.78, "lower_mark_eV": -1.7, "upper_mark_eV": -0.2}, "I 5p": {"electrons_per_atom": 5.2, "centre_eV": -1.55, "lower_mark_eV": -2.7, "upper_mark_eV": -0.5}, "Br 4p": {"electrons_per_atom": 5.3, "centre_eV": -2.86, "lower_mark_eV": -3.6, "upper_mark_eV": -1.6}}, "shares_within_0.3_eV_of_the_valence_band_top_percent": {"N 2p": 43, "I 5p": 36, "La 5d": 8, "La 4f": 6, "Br 4p": 3, "the rest": 3}, "shares_within_0.3_eV_of_the_conduction_band_bottom_percent": {"La 5d": 62, "La 4f": 9, "I 5p": 8, "Br 4p": 6, "N 2p": 2, "the rest": 13}, "shares_of_the_highest_filled_state_percent": {"N 2p": 73, "La 4f": 8, "I 5p": 7, "La 5d": 6, "Br 4p": 2, "the rest": 4}, "shares_of_the_lowest_empty_state_percent": {"La 5d": 64, "I 5p": 8, "Br 4p": 7, "La 4f": 6, "N 2p": 1, "the rest": 14}}, "ground_state": {"method": "r²SCAN+rVV10", "program": "our DFT code", "energy_above_hull_meV_per_atom": 47, "magnetic_order": "none"}, "run_times": {"this_property": ["Our DFT code, r²SCAN+rVV10 single point with density of states (12 atoms, 7×7×7 k-mesh, 14×14×14 k-mesh for the density of states): 3.6 min on 16 vCPUs (Intel Xeon)."]}}